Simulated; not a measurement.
{"material": "amorphous Pb₂₄Ti₁₇Te₅₉ oxide", "family": "optical oxide films and glasses", "design": {"base": "Te", "second": "Ti", "second_percent": 17, "third": "Pb", "third_percent": 24, "fourth": null, "fourth_percent": 0}, "nominal_atomic_percent": {"O": 63.77, "Pb": 8.7, "Te": 21.38, "Ti": 6.16}, "method": "One cell of this glass, which learned potentials quenched from the melt and DFT then relaxed. One cell's values scatter about the glass's. Springs kept the hot anions from pairing. So fast a quench leaves more disorder than a real glass has, and the composition may really crystallise or unmix. VASP then calculated the cells in r²SCAN+rVV10 at one k-point, without spin. A cell counts as relaxed if no force is over 0.15 eV/Å. A learned potential proposes how the ions follow a strain or a field, and directions in which it slides are pinned. That can leave one cell's modulus a fifth too high. The moduli are Voigt's averages, an upper bound. Neighbours are counted within 1.32 times the cation's usual distance to its three nearest anions, and their means are over the cations. The mean bond length averages each kind of bond's median. The formation energy is from the elements' crystals and molecules, whose runs had their own cutoff and k-meshes, with no correction. The electrons' responses are plain r²SCAN's. The spectrum is of independent electrons on a finer mesh, with the empty bands raised by HSE06's shift. Tauc's line is fitted where α is 30,000 to 200,000 per cm, and no gap is given where it ends well below the cells' lowest transitions. The index is at 633 nm, from ε∞ in a finite field, with that spectrum's dispersion.", "check_against_measurements": {"summary": "Against measurements on dense films and bulk glasses of oxides and oxynitrides, this method's mean error, and its root-mean-square error in a change, were: density 1% low and 5% (45 cases); Young's modulus 18% low and 21% (29 cases); index 1% high and 3% (34 cases); dielectric constant κ 3% low and 37% (76 cases); Tauc gap 13% low and 23% (31 cases, and 1 with no value). Over amorphous materials of all sorts, they were 1% high and 2% for 50 bond lengths, and 1% high and 13% for 53 coordination numbers. No formation energy or thermal conductivity was compared.", "properties": {"density": {"bar": "met", "least_change_taken_as_resolved": "12%"}, "Young's modulus": {"bar": "missed, with an error in a change of 21% (23% among films), against a bar of 11% and 64% for predicting no change", "least_change_taken_as_resolved": "26%"}, "refractive index": {"bar": "missed, with an error in a change of 4.1% among films, against a bar of 3.5% and 19% for predicting no change", "least_change_taken_as_resolved": "7%"}, "dielectric constant κ": {"bar": "missed, with an error in a change of 37% (45% among films), against a bar of 15% and 90% for predicting no change", "least_change_taken_as_resolved": "57%"}, "Tauc gap": {"bar": "missed, with an error in a change of 23%, against a bar of 9% and 39% for predicting no change", "least_change_taken_as_resolved": "26%"}, "mean bond length": {"bar": "missed, with an error in a change of 2.7% among films, against a bar of 2% and 22% for predicting no change", "least_change_taken_as_resolved": "4%"}, "mean coordination number": {"bar": "missed, with an error in a change of 13% (15% among films), against a bar of 10% and 69% for predicting no change", "least_change_taken_as_resolved": "17%"}}}, "doubts": [], "atoms_in_the_cell": {"O": 63, "Pb": 9, "Te": 21, "Ti": 6}, "density_g_per_cm3": 6.109, "youngs_modulus_gpa": 40.894, "mean_coordination": 4.694, "mean_bond_length_angstrom": 2.112, "formation_energy_ev_per_atom": -1.555, "static_dielectric_constant": 23.42, "refractive_index": 2.293, "tauc_gap_ev": 3.399, "bulk_modulus_gpa": 40.538, "shear_modulus_gpa": 15.352, "electronic_dielectric_constant": 4.94, "hse06_gap_between_levels_at_gamma_ev": 3.402, "failures": [], "structure_from_the_learned_potential": {"cubic_cell_side_angstrom": 11.587, "positions_angstrom": {"O": [[9.989, 7.98, 0.02], [7.749, 4.445, 2.417], [4.822, 6.579, 9.742], [3.125, 1.797, 0.663], [4.588, 9.324, 10.439], [6.778, 6.778, 2.441], [0.831, 1.746, 10.685], [5.024, 8.781, 5.307], [0.171, 1.438, 6.968], [0.686, 6.453, 0.738], [0.287, 8.851, 1.954], [3.021, 7.519, 0.082], [9.188, 3.566, 5.129], [9.13, 0.671, 2.367], [3.694, 4.605, 4.426], [10.121, 0.006, 11.466], [8.871, 5.362, 8.476], [8.061, 9.503, 1.326], [1.933, 2.437, 3.513], [1.49, 10.963, 3.476], [6.255, 4.448, 9.152], [6.31, 3.983, 5.432], [2.067, 8.476, 4.161], [7.348, 7.949, 10.8], [8.0, 11.489, 4.711], [4.623, 2.999, 2.274], [2.82, 4.513, 0.754], [3.636, 10.847, 5.677], [5.813, 2.026, 11.478], [11.196, 5.585, 7.139], [3.846, 3.569, 10.044], [8.831, 8.967, 5.949], [0.347, 8.193, 8.156], [9.813, 9.964, 3.385], [10.287, 4.653, 1.93], [4.25, 10.108, 2.97], [9.255, 6.657, 3.819], [1.638, 11.042, 0.771], [6.613, 0.245, 2.134], [1.761, 6.217, 5.832], [4.976, 0.094, 8.875], [11.288, 6.029, 9.871], [7.729, 1.906, 6.71], [6.959, 11.088, 10.902], [4.592, 5.355, 6.959], [11.565, 10.369, 6.129], [4.163, 6.541, 2.267], [11.173, 2.233, 1.917], [6.748, 10.567, 6.966], [2.186, 10.303, 7.733], [6.823, 9.382, 3.599], [4.356, 2.052, 4.985], [10.177, 10.489, 8.695], [2.565, 5.744, 8.644], [11.036, 0.94, 4.317], [4.596, 8.924, 7.905], [0.761, 11.014, 9.677], [10.188, 3.461, 10.465], [5.588, 4.749, 0.646], [4.709, 2.822, 7.605], [0.763, 3.704, 8.644], [1.778, 5.95, 3.129], [2.48, 3.644, 6.6]], "Pb": [[0.032, 3.852, 3.639], [10.886, 8.366, 4.545], [2.393, 1.901, 8.139], [7.637, 5.535, 10.479], [5.673, 8.465, 1.405], [9.899, 3.303, 7.409], [9.081, 2.691, 0.958], [6.479, 2.013, 8.804], [7.198, 7.525, 5.037]], "Te": [[0.313, 4.18, 10.455], [3.57, 1.702, 3.163], [2.302, 0.515, 11.012], [0.288, 8.198, 0.171], [5.668, 0.234, 0.527], [11.043, 0.381, 2.362], [3.028, 6.553, 4.448], [5.751, 5.104, 2.517], [2.276, 9.548, 2.558], [10.733, 0.503, 9.787], [3.246, 9.196, 6.516], [0.856, 0.409, 5.517], [4.414, 3.748, 5.951], [10.255, 6.687, 8.374], [8.549, 9.368, 11.109], [7.618, 2.568, 4.943], [8.55, 10.806, 6.404], [5.358, 10.499, 4.513], [5.853, 10.056, 8.952], [8.936, 5.999, 2.086], [3.444, 7.874, 9.843]], "Ti": [[4.242, 3.321, 0.235], [2.524, 6.104, 1.344], [8.256, 10.639, 2.947], [0.338, 9.92, 8.019], [1.556, 5.158, 7.351], [4.556, 4.899, 8.847]]}}, "structure_relaxed_by_dft": {"cubic_cell_side_angstrom": 11.665, "positions_angstrom": {"O": [[10.049, 7.963, 0.162], [7.856, 4.455, 2.52], [4.907, 6.708, 9.695], [3.109, 1.786, 0.079], [4.753, 9.422, 10.511], [6.736, 6.703, 2.591], [0.641, 1.139, 11.038], [4.995, 8.949, 5.223], [0.087, 1.576, 6.996], [0.751, 6.637, 0.648], [0.28, 8.914, 2.085], [3.226, 7.573, 0.102], [9.414, 3.628, 5.285], [9.202, 0.72, 2.281], [3.675, 4.727, 4.441], [10.404, 10.693, 11.572], [8.915, 5.419, 8.619], [8.103, 9.577, 1.282], [1.985, 2.398, 4.011], [1.528, 11.163, 3.457], [6.301, 4.562, 9.237], [6.506, 4.052, 5.4], [2.059, 8.838, 4.538], [7.371, 7.76, 11.182], [8.044, 11.596, 4.696], [4.242, 3.011, 2.135], [2.751, 4.62, 0.681], [3.671, 10.938, 5.817], [5.851, 2.137, 11.545], [11.187, 5.485, 7.16], [3.781, 3.811, 10.057], [8.878, 9.167, 5.934], [0.242, 8.098, 7.798], [9.908, 10.208, 3.322], [10.388, 4.806, 2.088], [4.21, 10.382, 3.027], [9.263, 6.78, 3.915], [2.066, 10.76, 0.758], [6.714, 0.264, 2.05], [1.701, 6.175, 5.809], [5.114, 0.157, 8.989], [11.33, 6.309, 9.818], [7.788, 1.94, 6.671], [7.16, 11.339, 10.924], [4.673, 5.29, 6.899], [11.499, 10.563, 6.151], [4.209, 6.418, 2.311], [11.254, 2.295, 2.129], [6.847, 10.724, 7.058], [2.097, 10.216, 7.6], [6.946, 9.461, 3.522], [4.519, 1.204, 4.221], [10.231, 10.338, 8.697], [2.628, 5.917, 8.595], [11.073, 0.939, 4.401], [4.674, 9.154, 7.949], [0.755, 10.758, 9.639], [10.288, 3.739, 10.675], [5.599, 4.742, 0.641], [4.75, 2.927, 7.876], [0.757, 3.884, 8.878], [1.754, 6.227, 3.1], [2.436, 3.724, 6.822]], "Pb": [[11.656, 3.874, 3.832], [10.894, 8.53, 4.524], [2.593, 2.247, 8.537], [7.716, 5.451, 10.651], [5.819, 8.515, 1.502], [9.994, 3.24, 7.574], [9.241, 2.871, 1.082], [6.587, 2.109, 8.843], [7.138, 7.751, 5.066]], "Te": [[0.256, 4.586, 10.581], [3.226, 1.571, 2.896], [2.305, 0.182, 10.953], [0.243, 8.419, 0.277], [5.814, 0.306, 0.415], [11.061, 0.388, 2.496], [3.011, 6.513, 4.491], [5.695, 5.046, 2.508], [2.324, 9.622, 2.791], [10.798, 0.046, 10.046], [3.327, 9.163, 6.484], [0.823, 0.504, 5.651], [4.461, 3.653, 5.949], [10.243, 6.719, 8.241], [8.612, 9.207, 11.198], [7.797, 2.716, 4.946], [8.617, 10.99, 6.395], [5.229, 10.849, 4.597], [5.978, 10.192, 8.957], [8.94, 6.051, 2.223], [3.579, 8.004, 9.949]], "Ti": [[4.179, 3.326, 0.166], [2.563, 6.211, 1.305], [8.224, 10.75, 2.924], [0.283, 9.839, 7.889], [1.538, 5.228, 7.419], [4.623, 4.992, 8.81]]}}, "run_times": ["melt and quench on the learned potential PET-MAD-S 1.6 (with VASP's single points, to correct its pressure), 6 runs (97 to 99 atoms): 7,857 to 9,052 s each on 4 vCPUs (AMD EPYC).", "r²SCAN+rVV10 relaxation in VASP, 6 runs (97 to 99 atoms): 992 to 3,410 s each on 16 vCPUs (AMD EPYC).", "r²SCAN response to a field in VASP, 4 runs (97 to 99 atoms): 2,612 to 8,328 s each on 16 vCPUs (AMD EPYC).", "r²SCAN response to a field in VASP (again, by damped steps, as the Born charges had missed their sum rule), with no result, 2 runs: 6,866 to 9,809 s each on 16 vCPUs (AMD EPYC).", "r²SCAN+rVV10 force constants in VASP, 4 runs (97 to 99 atoms): 951 to 1,608 s each on 16 vCPUs (AMD EPYC).", "r²SCAN+rVV10 elastic constants in VASP, 6 runs (97 to 99 atoms): 1,485 to 1,960 s each on 16 vCPUs (AMD EPYC).", "HSE06 levels in VASP, 4 runs (97 to 99 atoms): 236 to 308 s each on 16 vCPUs (AMD EPYC).", "r²SCAN optical spectrum in VASP, 4 runs (97 to 99 atoms): 1,083 to 1,702 s each on 16 vCPUs (AMD EPYC).", "r²SCAN response to a field in VASP (again, by damped steps, as the Born charges had missed their sum rule), 2 runs (97 atoms): 4,403 to 4,549 s each on 16 vCPUs (AMD EPYC)."]}